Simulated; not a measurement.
{"formula": "AlP", "space_group": "F-43m", "property": "the electronic permittivity and Born charges in a chosen functional, on the same structure", "method": {"name": "the electrons' response, starting from the crystal as relaxed in r²SCAN", "program": "our DFT code", "settings": {"functional": "pbesol"}, "run_in": "PBEsol", "as_run": ["Our DFT code calculated the response to a field by perturbation theory in PBEsol, on the structure from r²SCAN."], "by_quantity": ["birefringence: PBEsol, on the structure from r²SCAN, of the electrons alone, at long wavelengths; in size", "electronic permittivity: PBEsol, on the structure from r²SCAN", "refractive index: PBEsol, on the structure from r²SCAN, of the electrons alone, at long wavelengths"], "in_general": "Perturbation theory in the chosen functional, with no U, gives the electrons' response to a uniform field, with local fields and exchange and correlation. The structure and magnetic order stay the ground state's, so a difference between functionals is the electrons' alone. Against about 20 crystals' measurements, the mean permittivity in PBEsol was typically 10% high, in r²SCAN 4% high and in HSE06 2% off, more at narrow gaps. Our DFT code, or in a repeat VASP, gives the permittivity and the Born charges, and our own scripts impose the crystal's symmetry and the charges' sum rule, and take square roots for the indices."}, "notes": ["Our DFT code calculated the response to a field by perturbation theory in PBEsol, on the structure from r²SCAN."], "structure": {"cell": {"a": 5.479}, "sites": [["Al", "4a", 0, 0, 0], ["P", "4c", 0.25, 0.25, 0.25]], "relaxed_in": "r²SCAN", "starting_structure": "a measured one from the Crystallography Open Database"}, "values": {"electronic_permittivity_in_PBEsol": 8.31, "refractive_index_in_PBEsol": 2.883, "birefringence_in_PBEsol": 0}, "notes_on_the_results": {"notes": ["Electronic permittivity ε∞, with the ions held: 8.31. Well below the gap and above the vibrations, the mean gives a refractive index of 2.883.", "Born charges in e, as means over directions: Al +2.24, P −2.24."]}, "run_times": {"this_calculation": ["Our DFT code, PBEsol single point (2 atoms, 6×6×6 k-mesh): 1 s on 4 vCPUs (Intel Xeon).", "Our DFT code, PBEsol DFPT permittivity and Born charges with their ground state (2 atoms, 6×6×6 k-mesh, 6×6×6 k-mesh for the field's response in a reduced basis): 4 s on 4 vCPUs (Intel Xeon).", "Together these used 20 vCPU-seconds."]}}